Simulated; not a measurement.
{"series": "Bi adatoms at steps of Hf", "what_changes": "the step", "about": "These values are gathered from the members' own records, and the series may have further members that aren't given here. A pair of members is compared in the methods that have both. The methods disagree on it if two put it in opposite orders, each by more than any stated margin, and it's otherwise too close to tell if one is within that margin. Signs are counted likewise. A percentage is null where the mean size is within the margin. Agreement between methods doesn't show that they're right.", "quantities": [{"quantity": "barrier for hopping along the step's foot, in eV", "methods_and_checks": ["Plane-wave PAW in the DFT code. Sites and paths were searched on a learned potential that was corrected to each member's first method, and were converged in every semilocal one, while any hybrid's values are single points. The steps lie only four to six rows apart, and wider terraces weren't tried. That, the slab's thinness and its k-mesh can each move a small value by a large part of itself. A barrier for hopping is the highest saddle on the lowest route that was found from the adatom's lowest site to a copy of it, less that site's energy. Against 5 measured barriers along steps, r²SCAN+rVV10's median error is 35% (0.27 eV), and against 10 measured Ehrlich–Schwoebel barriers it is 0.15 eV (120% of their mean size), with 0.68 eV the worst. PBEsol's are 39% and 136%, and RPBE's 30% and 98%. Always guessing the median measured value would err by 18% and 0.05 eV (44%), so both miss our marks. It was noticed afterwards that one measured descent probably counts from a trap at the step's brink. Counted so, r²SCAN+rVV10's median error falls to 0.10 eV (85%), which still misses. Real steps have kinks, at which descent can be easier."], "members": [{"member": "a B step (with a triangular microfacet) of Hf(0001)", "note": "Its own record lists a doubt.", "PBEsol": 0.275, "r²SCAN+rVV10": 0.386, "RPBE": 0.25}, {"member": "an A step (with a square microfacet) of Hf(0001)", "note": "Its own record lists a doubt.", "PBEsol": 0.247, "RPBE": 0.246}]}, {"quantity": "Ehrlich–Schwoebel barrier, by a hop, in eV", "methods_and_checks": ["Plane-wave PAW in the DFT code. Sites and paths were searched on a learned potential that was corrected to each member's first method, and were converged in every semilocal one, while any hybrid's values are single points. The steps lie only four to six rows apart, and wider terraces weren't tried. That, the slab's thinness and its k-mesh can each move a small value by a large part of itself. An Ehrlich–Schwoebel barrier is the descent's saddle less that of the terrace's hop. Against 5 measured barriers along steps, r²SCAN+rVV10's median error is 35% (0.27 eV), and against 10 measured Ehrlich–Schwoebel barriers it is 0.15 eV (120% of their mean size), with 0.68 eV the worst. PBEsol's are 39% and 136%, and RPBE's 30% and 98%. Always guessing the median measured value would err by 18% and 0.05 eV (44%), so both miss our marks. It was noticed afterwards that one measured descent probably counts from a trap at the step's brink. Counted so, r²SCAN+rVV10's median error falls to 0.10 eV (85%), which still misses. Real steps have kinks, at which descent can be easier."], "members": [{"member": "a B step (with a triangular microfacet) of Hf(0001)", "note": "Its own record lists a doubt.", "PBEsol": 0.663, "r²SCAN+rVV10": 0.63, "RPBE": 0.534}, {"member": "an A step (with a square microfacet) of Hf(0001)", "note": "Its own record lists a doubt.", "PBEsol": 0.812, "r²SCAN+rVV10": 0.742, "RPBE": 0.655}], "agreement": {"margin": 0.02, "all methods": {"on_each_member's_sign": {"agree": 2, "disagree": 0}, "on_each_pair's_order": {"agree": 1, "disagree": 0}}, "r²SCAN+rVV10 against PBEsol": {"on_each_member's_sign": {"agree": 2, "disagree": 0}, "on_each_pair's_order": {"agree": 1, "disagree": 0}, "mean_difference": -0.0515, "mean_absolute_difference_as_percent_of_the_mean_size": 7.0, "mean_absolute_difference_in_changes_between_members_as_percent_of_their_mean_size": 24.8}, "RPBE against PBEsol": {"on_each_member's_sign": {"agree": 2, "disagree": 0}, "on_each_pair's_order": {"agree": 1, "disagree": 0}, "mean_difference": -0.143, "mean_absolute_difference_as_percent_of_the_mean_size": 19.4, "mean_absolute_difference_in_changes_between_members_as_percent_of_their_mean_size": 18.8}}}, {"quantity": "Ehrlich–Schwoebel barrier, by exchange, in eV", "methods_and_checks": ["Plane-wave PAW in the DFT code. Sites and paths were searched on a learned potential that was corrected to each member's first method, and were converged in every semilocal one, while any hybrid's values are single points. The steps lie only four to six rows apart, and wider terraces weren't tried. That, the slab's thinness and its k-mesh can each move a small value by a large part of itself. An Ehrlich–Schwoebel barrier is the descent's saddle less that of the terrace's hop. Against 5 measured barriers along steps, r²SCAN+rVV10's median error is 35% (0.27 eV), and against 10 measured Ehrlich–Schwoebel barriers it is 0.15 eV (120% of their mean size), with 0.68 eV the worst. PBEsol's are 39% and 136%, and RPBE's 30% and 98%. Always guessing the median measured value would err by 18% and 0.05 eV (44%), so both miss our marks. It was noticed afterwards that one measured descent probably counts from a trap at the step's brink. Counted so, r²SCAN+rVV10's median error falls to 0.10 eV (85%), which still misses. Real steps have kinks, at which descent can be easier."], "members": [{"member": "a B step (with a triangular microfacet) of Hf(0001)", "note": "Its own record lists a doubt.", "PBEsol": 0.154, "r²SCAN+rVV10": 0.17, "RPBE": 0.177}, {"member": "an A step (with a square microfacet) of Hf(0001)", "note": "Its own record lists a doubt.", "PBEsol": 0.436, "r²SCAN+rVV10": 0.5, "RPBE": 0.55}], "agreement": {"margin": 0.02, "all methods": {"on_each_member's_sign": {"agree": 2, "disagree": 0}, "on_each_pair's_order": {"agree": 1, "disagree": 0}}, "r²SCAN+rVV10 against PBEsol": {"on_each_member's_sign": {"agree": 2, "disagree": 0}, "on_each_pair's_order": {"agree": 1, "disagree": 0}, "mean_difference": 0.04, "mean_absolute_difference_as_percent_of_the_mean_size": 13.6, "mean_absolute_difference_in_changes_between_members_as_percent_of_their_mean_size": 17.0}, "RPBE against PBEsol": {"on_each_member's_sign": {"agree": 2, "disagree": 0}, "on_each_pair's_order": {"agree": 1, "disagree": 0}, "mean_difference": 0.0685, "mean_absolute_difference_as_percent_of_the_mean_size": 23.2, "mean_absolute_difference_in_changes_between_members_as_percent_of_their_mean_size": 32.3}}}, {"quantity": "energy at the step's foot, from the terrace, in eV", "methods_and_checks": ["Plane-wave PAW in the DFT code. Sites and paths were searched on a learned potential that was corrected to each member's first method, and were converged in every semilocal one, while any hybrid's values are single points. The steps lie only four to six rows apart, and wider terraces weren't tried. That, the slab's thinness and its k-mesh can each move a small value by a large part of itself. It is negative where the step's foot binds the adatom more strongly than the terrace does. It wasn't checked against measurements."], "members": [{"member": "a B step (with a triangular microfacet) of Hf(0001)", "note": "Its own record lists a doubt.", "PBEsol": -0.607, "r²SCAN+rVV10": -0.627, "RPBE": -0.445}, {"member": "an A step (with a square microfacet) of Hf(0001)", "note": "Its own record lists a doubt.", "PBEsol": -0.643, "r²SCAN+rVV10": -0.633, "RPBE": -0.495}], "agreement": {"margin": 0.02, "all methods": {"on_each_member's_sign": {"agree": 2, "disagree": 0}, "on_each_pair's_order": {"agree": 0, "disagree": 0, "too_close_to_tell": 1}}, "r²SCAN+rVV10 against PBEsol": {"on_each_member's_sign": {"agree": 2, "disagree": 0}, "on_each_pair's_order": {"agree": 0, "disagree": 0, "too_close_to_tell": 1}, "mean_difference": -0.005, "mean_absolute_difference_as_percent_of_the_mean_size": 2.4, "mean_absolute_difference_in_changes_between_members_as_percent_of_their_mean_size": 83.3}, "RPBE against PBEsol": {"on_each_member's_sign": {"agree": 2, "disagree": 0}, "on_each_pair's_order": {"agree": 1, "disagree": 0}, "mean_difference": 0.155, "mean_absolute_difference_as_percent_of_the_mean_size": 24.8, "mean_absolute_difference_in_changes_between_members_as_percent_of_their_mean_size": 38.9}}}, {"quantity": "adsorption energy at the step's foot, in eV", "methods_and_checks": ["Plane-wave PAW in the DFT code. Sites and paths were searched on a learned potential that was corrected to each member's first method, and were converged in every semilocal one, while any hybrid's values are single points. The steps lie only four to six rows apart, and wider terraces weren't tried. That, the slab's thinness and its k-mesh can each move a small value by a large part of itself. An adsorption energy is from the clean slab and the free atom, and is negative where the atom binds. Against 26 measured adsorption energies of metal atoms, nearly all on metals, r²SCAN+rVV10's median error is 26% (0.53 eV; always guessing the measured median gives 15%), and it binds too strongly in 21. That misses our mark of 10%."], "members": [{"member": "a B step (with a triangular microfacet) of Hf(0001)", "note": "Its own record lists a doubt.", "PBEsol": -4.882, "r²SCAN+rVV10": -4.78, "RPBE": -4.003}, {"member": "an A step (with a square microfacet) of Hf(0001)", "note": "Its own record lists a doubt.", "PBEsol": -4.884, "r²SCAN+rVV10": -4.737, "RPBE": -4.014}], "agreement": {"margin": 0.02, "all methods": {"on_each_member's_sign": {"agree": 2, "disagree": 0}, "on_each_pair's_order": {"agree": 0, "disagree": 0, "too_close_to_tell": 1}}, "r²SCAN+rVV10 against PBEsol": {"on_each_member's_sign": {"agree": 2, "disagree": 0}, "on_each_pair's_order": {"agree": 0, "disagree": 0, "too_close_to_tell": 1}, "mean_difference": 0.124, "mean_absolute_difference_as_percent_of_the_mean_size": 2.5, "mean_absolute_difference_in_changes_between_members_as_percent_of_their_mean_size": null}, "RPBE against PBEsol": {"on_each_member's_sign": {"agree": 2, "disagree": 0}, "on_each_pair's_order": {"agree": 0, "disagree": 0, "too_close_to_tell": 1}, "mean_difference": 0.874, "mean_absolute_difference_as_percent_of_the_mean_size": 17.9, "mean_absolute_difference_in_changes_between_members_as_percent_of_their_mean_size": null}}}]}